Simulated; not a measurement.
{"formula": "Mg2Al3VS8", "space_group": "R-3m", "property": "magnetic ground state among collinear orders", "method": {"name": "r²SCAN", "program": "dft", "known_error": "On insulators without a U in our tests, it told rightly whether a magnet has a net moment or is an antiferromagnet in 124 of 135, missed measured ordered moments by 0.4 μB on average, and gave an order to 9 of 22 that really have none. Its competing phases and elements may have used one too. Put on one zero, their energies agreed within 0.13 meV per atom in nine of ten, but about one magnetic run in fifty ended in another state."}, "notes": ["The moments are spins alone, and a site's is that within a sphere whose radius is about 0.4 of its atom's shortest bond."], "caution": "Some of these results are doubtful; see the notes after them.", "values": {"magnetic_order": "antiferromagnetic", "kind_of_order_is_decided_in_this_method": true, "net_moment_μB_per_formula_unit": 0.0, "site_moments_μB": {"V": [1.73, -1.73]}, "list_of_orders_from_another_structure_or_filling": [{"order": "the ground state's order (spins opposed in 2/3 of the V–V pairs at 7.20 Å and 2/3 at 7.23 Å)", "energy_meV_per_magnetic_atom": -177}, {"order": "spins opposed in 2/3 of the V–V pairs at 7.20 Å and 1/3 at 7.23 Å", "energy_meV_per_magnetic_atom": -170}, {"order": "parallel spins", "energy_meV_per_magnetic_atom": 0}, {"order": "spins opposed in none of the V–V pairs at 7.20 Å and all at 7.23 Å", "energy_meV_per_magnetic_atom": 30}]}, "structure": {"cell": {"a": 7.201, "c": 17.758}, "sites": [["Mg", "6c", 0, 0, 0.3744], ["Al", "9d", 0.5, 0, 0.5], ["V", "3a", 0, 0, 0], ["S", "6c", 0, 0, 0.2379], ["S", "18h", 0.1517, 0.8483, 0.0884]], "relaxed_in": "r²SCAN", "starting_structure": "a calculated one from the Materials Project"}, "ground_state": {"method": "r²SCAN", "program": "dft", "energy_above_hull_meV_per_atom": 33}, "notes_on_the_results": {"notes": ["By their coarse meshes of k-points, the list's energies can be several meV off.", "Spins are opposed in 2/3 of the V–V pairs at 7.20 Å and in 2/3 at 7.23 Å. The spins form alternating (012) layers, 5.1 Å apart. With its spins parallel, the net moment is 2.00 μB per formula unit, which counts the spin outside the spheres too.", "This is the lowest state found from seven collinear starts. The list's distances and energies, per V, are from rougher runs with fewer k-points, on the structure to which parallel spins first relaxed. With the two compared states relaxed and with the full k-points, this state lies 3.2 meV per V below parallel spins. The list leaves out the state without moments, which lies at +1163. In the list, the states at 0 and +30 are metals.", "The starting structure's symmetry leaves electrons in a partly filled degenerate level, which this order's lower symmetry splits. Parallel spins weren't found with the same distortion, so the small difference between the two may hold more than a coupling of the spins.", "In its magnetic order, a distortion strains the crystal by up to 0.5% and shifts atoms by up to 0.02 Å, which is averaged out in the structure that is given.", "The list is from before parallel spins gained 178 meV per V, so its differences hold much of that gain, and aren't couplings of the spins.", "Without a U, the gap in r²SCAN of a compound with moments on an open d shell can be several times too narrow."]}}